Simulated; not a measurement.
{"formula": "Ba2ZnSnTe5", "space_group": "Cmc2_1", "property": "electric field gradients and quadrupole couplings", "method": {"name": "r²SCAN+rVV10", "program": "dft", "known_error": "In our tests on 74 crystals, 83 quadrupole couplings of various elements lay typically 10% from the measured ones, and within 25% four times in five, though small ones can be far off."}, "notes": ["The gradients are for atoms at rest. Vzz is the tensor's principal value of largest size. A coupling is the size of eQVzz/h, for the isotope's tabulated quadrupole moment Q (Stone, IAEA, INDC(NDS)-0833, 2021). A site's number counts its element's sites in the structure's order.", "Spin–orbit coupling is left out, which can move the gradients at and beside Sn and Te. In our tests it moved some heavy elements' by next to nothing, and Bi's in Bi₂Se₃ by over half."], "caution": "Some of these results are doubtful; see the notes after them.", "structure": {"cell": {"a": 4.516, "b": 21.974, "c": 12.6}, "sites": [["Ba", "4a", 0, 0.1146, 0], ["Ba", "4a", 0, 0.1158, 0.4177], ["Zn", "4a", 0, 0.4553, 0.139], ["Sn", "4a", 0, 0.2326, 0.7077], ["Te", "4a", 0, 0.0828, 0.7186], ["Te", "4a", 0, 0.275, 0.047], ["Te", "4a", 0, 0.2756, 0.3679], ["Te", "4a", 0, 0.3642, 0.7087], ["Te", "4a", 0, 0.5, 0.9529]], "relaxed_in": "r²SCAN+rVV10", "starting_structure": "a calculated one from the Alexandria database"}, "values": {"sites": {"Ba1": {"Vzz_1e21_V_per_m2": -5.36, "asymmetry": 0.96, "isotope": "137Ba", "quadrupole_coupling_size_MHz": 30.6, "highest_NQR_line_MHz": 17.5}, "Ba2": {"Vzz_1e21_V_per_m2": 5.35, "asymmetry": 0.63, "isotope": "137Ba", "quadrupole_coupling_size_MHz": 30.5, "highest_NQR_line_MHz": 16.2}, "Zn": {"Vzz_1e21_V_per_m2": 11.7, "asymmetry": 0.12, "Vzz_axis": "at 85° to its shortest bond (to Te)", "isotope": "67Zn", "quadrupole_coupling_size_MHz": 34.5, "highest_NQR_line_MHz": 10.3}, "Sn": {"Vzz_1e21_V_per_m2": null}, "Te1": {"Vzz_1e21_V_per_m2": -20.8, "asymmetry": 0.81}, "Te2": {"Vzz_1e21_V_per_m2": -45.0, "asymmetry": 0.13}, "Te3": {"Vzz_1e21_V_per_m2": -46.2, "asymmetry": 0.12}, "Te4": {"Vzz_1e21_V_per_m2": 39.2, "asymmetry": 0.23}, "Te5": {"Vzz_1e21_V_per_m2": 25.6, "asymmetry": 0.58}}}, "ground_state": {"method": "r²SCAN+rVV10", "program": "dft", "energy_above_hull_meV_per_atom": 72, "magnetic_order": "none"}, "notes_on_the_results": {"notes": ["In 10²¹ V/m², Vzz comes out as −1.05 (asymmetry 0.84) at Sn. That isn't given as a value, since it changes much with the k-points.", "Among the atoms of Zn, Vzz lies along 2 different directions.", "At Ba1, Ba2, Te1, Te2, Te3, Te4 and Te5, a coarser mesh of k-points may change the gradient by up to a quarter, or by 0.04 × 10²¹ V/m² where it is small.", "Where the asymmetry is near 1, Vzz's sign and axis say little."]}, "run_times": {"this_property": ["r²SCAN+rVV10 single point with electric field gradients, 2 runs (18 atoms): 46 s (160 k-points) and 67 s (375 k-points) on 16 vCPUs (AMD EPYC)."]}}